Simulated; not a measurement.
{"formula": "BaHf4(PO4)6", "space_group": "R-3", "property": "relaxed structure and formation energy", "method": {"name": "r²SCAN", "program": "dft", "known_error": "On oxides and halides in our tests, it missed measured formation enthalpies by 0.07 eV per atom and volumes by 1% on average. Its competing phases and elements may have used one too. Put on one zero, their energies agreed within 0.13 meV per atom in nine of ten, but about one magnetic run in fifty ended in another state."}, "notes": ["A learned potential took the relaxation's first steps, and DFT finished it. No distortion of lower symmetry was looked for, except any that an order of spins or orbitals brings, so the crystal may be unstable against one.", "The values with spin–orbit coupling rest on a further run, with no atom moved. All the others leave it out.", "The hull is built from a list of measured and predicted phases of these elements, in the same method. Most of those were relaxed by a learned potential and then loosely by DFT, which in a few left the potential's cell as it was.", "In our tests the cohesive energies of 22 transition metals missed by 0.4 eV per atom on average, and a compound carries its elements' errors in proportion.", "A label such as Hf1 counts that element's sites, in the structure's order.", "The formation energy is relative to bcc Ba, hcp Hf, black P (measured enthalpies usually start from red P or else from white P, which lies higher) and O₂ molecules.", "Our list of phases has no other structure of this formula, so none was compared.", "The gap in r²SCAN is typically 20 to 30% too narrow, by our tests."], "values": {"formation_energy_eV_per_atom": -3.065, "energy_above_hull_meV_per_atom": 0, "cohesive_energy_eV_per_atom": 6.38, "band_gap_eV": 5.83, "gap_is_direct": false, "least_direct_gap_eV": 5.85, "density_g_per_cm3": 4.58, "volume_Å3_per_atom": 14.73, "magnetic_order": "none", "formation_energy_with_spin_orbit_eV_per_atom": -3.063, "band_gap_with_spin_orbit_eV": 5.8, "least_direct_gap_with_spin_orbit_eV": 5.8, "dimensions_of_bonding": 3, "is_polar": false, "nearest_neighbours_Å": {"P–O": 1.52, "Hf–O": 2.02, "Ba–O": 2.75}, "neighbours": {"Ba": "12 O (6 at 2.75 and 6 at 3.43 Å)", "Hf1 and Hf2": "6 O at 2.02 to 2.11 Å [HfO₆ octahedron, angles 82 to 97°]", "P": "4 O (1 at 1.52, 1 at 1.53 and 2 at 1.54 Å)", "O1": "1 P at 1.54 Å, 1 Hf at 2.11 Å (P–O–Hf 146°) and 1 Ba at 2.75 Å", "O2 and O3": "1 P at 1.52 to 1.53 Å and 1 Hf at 2.02 to 2.03 Å (P–O–Hf 154 to 155°)", "O4": "1 P at 1.54 Å, 1 Hf at 2.10 Å (P–O–Hf 142°) and 1 Ba at 3.43 Å"}, "shortest_distances_of_other_pairs_Å": {"Ba–Hf": 3.62, "Ba–P": 3.65}, "lowest_mixture_of_other_formulas": [{"formula": "Hf2O(PO4)2", "space_group": "C2/m", "share_of_atoms": 0.371, "formation_energy_eV_per_atom": -3.12, "structure_is_from": "the Materials Project"}, {"formula": "BaHf(PO4)2", "space_group": "C2/m", "share_of_atoms": 0.343, "formation_energy_eV_per_atom": -3.103, "structure_is_from": "the Materials Project"}, {"formula": "HfP2O7", "space_group": "P2_1/c", "share_of_atoms": 0.286, "formation_energy_eV_per_atom": -2.886, "structure_is_from": "the Materials Project"}], "energy_above_that_mixture_meV_per_atom": -17}, "structure": {"cell": {"a": 8.625, "c": 24.012}, "sites": [["Ba", "3a", 0, 0, 0], ["Hf", "6c", 0, 0, 0.1508], ["Hf", "6c", 0, 0, 0.3516], ["P", "18f", 0.0037, 0.288, 0.7486], ["O", "18f", -0.0053, 0.8128, 0.9068], ["O", "18f", 0.0223, 0.8194, 0.1982], ["O", "18f", 0.0575, 0.2182, 0.3987], ["O", "18f", 0.0736, 0.2227, 0.7004]], "relaxed_in": "r²SCAN", "before_relaxation": {"source": "a guess, made by putting other elements into another crystal's structure, and relaxing or resizing it with learned potentials", "space_group": "R-3", "cell": {"a": 8.694, "c": 23.936}, "sites": [["Ba", "3a", 0, 0, 0], ["Hf", "6c", 0, 0, 0.1513], ["Hf", "6c", 0, 0, 0.3528], ["P", "18f", 0.0046, 0.288, 0.7486], ["O", "18f", 0.0088, 0.8215, 0.9062], ["O", "18f", 0.0274, 0.8233, 0.1988], ["O", "18f", 0.0447, 0.2127, 0.4001], ["O", "18f", 0.0658, 0.2195, 0.6992]]}}, "notes_on_the_results": {"notes": ["Through its 12 O, Ba shares faces with 2 Hf, edges with 6 P, and corners with 6 Hf. Through its 6 O, Hf1 shares a face with 1 Ba, and corners with 6 P. Through its 6 O, Hf2 shares corners with 3 Ba and 6 P. Through its 4 O, P shares an edge with 1 Ba, and corners with 4 Hf.", "The relaxed crystal is itself among the listed phases, one built by analogy with a form of BaZr₄P₆O₂₄.", "No moments survive from a start with parallel spins.", "The band gap is indirect, from the zone-boundary point k = (0, 0.5, 1) to Γ. The least direct gap lies at Γ. Here k is in the reciprocal axes of the conventional cell."]}, "run_times": {"relaxation_and_ground_state": ["The learned potential PET-MAD, first guess at the structure, which DFT may not use (35 atoms): 16 s on 4 vCPUs (AMD EPYC).", "r²SCAN single point, 2 runs (35 atoms): 13 s (25 k-points, spin-polarised) and 21 s (98 k-points) on 16 vCPUs (AMD EPYC).", "r²SCAN single point (35 atoms, 16 k-points): 17 s on 4 vCPUs (AMD EPYC).", "r²SCAN relaxation (35 atoms, 25 k-points, 5 steps): 10 s on 16 vCPUs (AMD EPYC).", "r²SCAN single point with band energies, 2 runs (35 atoms, 25 k-points): 14 s (bands at 25 k-points) and 18 s (bands at 35 k-points) on 16 vCPUs (AMD EPYC).", "r²SCAN+SOC single point with band energies (35 atoms, 16 k-points, bands at 9 k-points): 20 s on 16 vCPUs (AMD EPYC).", "Together these used 28 vCPU-minutes."]}}